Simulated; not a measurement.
{"formula": "ZnInVF6", "space_group": "C2", "property": "surface energy and band edges", "of": {"face": "(0 1 1)", "terminations": ["F (out of InF2), with F at 0.60 Å, Zn (out of ZnF) at 0.79 Å and F at 1.49 Å beneath it as cut", "F (out of ZnF), with InF (out of InF2) at 0.91 Å and F at 1.48 Å beneath it as cut"]}, "method": {"name": "r²SCAN+U (U = 1 eV on V) on a slab", "program": "dft"}, "notes": ["The cut isn't flat, but goes round some atoms.", "The cut breaks 10.2 In–F (2.69 to 2.82 Å) and 3.4 Zn–F (2.03 Å) bonds per nm², for the two new faces together.", "The slab's two sides differ, so its energy and stress are their means, and any pair of numbers is in the order of the terminations.", "With a U, the d or f electrons at a face may have several states, and no other was sought.", "The slab is bare and stoichiometric. A learned potential (PET-OMat) chose its cut.", "The remaining notes are on the crystal's structure and ground state.", "In our tests on five chlorides and bromides, the gap in r²SCAN with a U was up to 1.5 eV too narrow. We have tested no fluoride, whose gap may be several eV too narrow.", "r²SCAN+U can choose the wrong magnetic order, or give one to a crystal that really has none.", "With a U, an order of the d orbitals can distort a crystal far more than it really does."], "caution": "Some of these results are doubtful; see the notes after them.", "values": {"mean_surface_energy_J_per_m2": null, "ionisation_energy_eV": null, "electron_affinity_eV": null}, "structure": {"cell": {"a": 5.393, "b": 9.181, "c": 5.9, "beta": 90.64}, "sites": [["Zn", "2a", 0, 0, 0], ["In", "2b", 0, 0.6768, 0.5], ["V", "2a", 0, 0.3373, 0], ["F", "4c", 0.1194, 0.1741, 0.1834], ["F", "4c", 0.182, 0.4732, 0.1853], ["F", "4c", 0.1958, 0.8531, 0.184]], "relaxed_in": "r²SCAN+U (U = 1 eV on V)", "starting_structure": "a calculated one from the Alexandria database", "slab": {"atoms": 72, "thickness_A": 19.9, "surface_cell": {"a": 5.39, "b": 10.91, "gamma": 90.3}}}, "ground_state": {"method": "r²SCAN+U", "program": "dft", "energy_above_hull_meV_per_atom": 49, "magnetic_order": "ferromagnetic", "kind_of_order_is_decided_in_this_method": false}, "notes_on_the_results": {"notes": ["As cut, the slab has an electric field inside, from a polar cut or from charge that passes between its sides, and it wasn't relaxed. Another termination of this face needn't have one. Such a field tilts a slab's levels, and makes its energy depend on its thickness. So its figures are unreliable, and none is given as a value.", "The remaining notes are on the crystal's structure and ground state.", "The crystal's relaxation began in space group P312 with 9 atoms in the primitive cell, and didn't keep that symmetry.", "The magnetic order is undecided, since the lowest states are too close to rank with confidence.", "The gap depends on the order: in r²SCAN+U and on the same k-points, another state, with opposed spins and no net moment, has a gap that is 0.13 eV wider."], "on_the_method": {"known_error": "None applies, since it gives no value."}}, "run_times": {"this_property": ["The learned potential PET-OMat, first guess at the structure, which DFT may not use (9 atoms): 13 s on 4 vCPUs (AMD EPYC).", "The learned potential PET-OMat, screening and relaxations of candidate slabs, 4 runs (at most 96 atoms): from 62 s (1 face) to 5.6 min (14 faces) on 16 vCPUs, summing to 10 min.", "r²SCAN+U relaxation in a fixed cell, 11 runs (spin-polarised): from 19 s (9 atoms, 108 k-points, 6 steps) to 6.5 min (54 atoms, 6 k-points, cell with vacuum, 22 steps) on 16 vCPUs (AMD EPYC), summing to 26 min.", "r²SCAN+U single point, 18 runs (spin-polarised): from 16 s (18 atoms, 60 k-points) to 14 min (72 atoms, 55 k-points, cell with vacuum) on 16 vCPUs, summing to 40 min.", "r²SCAN+U single point, 3 runs (9 atoms, spin-polarised): from 16 s to 25 s (both of those: 108 k-points) on 4 vCPUs (AMD EPYC), summing to 60 s.", "r²SCAN+U single point (144 atoms, 30 k-points, spin-polarised, cell with vacuum): 23 min on 32 vCPUs (AMD EPYC).", "r²SCAN+U single point with band energies, 3 runs (spin-polarised, cell with vacuum): from 2.1 min (54 atoms, 12 k-points, bands at 22 k-points) to 3.5 min (81 atoms, 9 k-points, bands at 17 k-points) on 16 vCPUs (AMD EPYC), summing to 7.9 min.", "r²SCAN+U single point with band energies (9 atoms, 48 k-points, bands at 1 k-point, spin-polarised): 8 s on 4 vCPUs (AMD EPYC).", "HSE06 single point with band energies (9 atoms, 48 k-points, bands at 3 k-points, spin-polarised): 42 s on 16 vCPUs (AMD EPYC).", "HSE06 single point, 3 runs (spin-polarised, cell with vacuum): from 70 min (36 atoms, 6 k-points) to 2.3 h (54 atoms, 4 k-points) on 16 vCPUs (AMD EPYC), summing to 4.8 h.", "Together these used 112 vCPU-hours.", "These runs were for 7 cuts of its faces together."]}}